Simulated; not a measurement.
{"formula": "Ag2MnCl6", "space_group": "R-3", "property": "electric field gradients and quadrupole couplings", "method": {"name": "r²SCAN+U+rVV10 (U = 1.7 eV on Mn)", "program": "dft", "known_error": "In our tests on 74 crystals, none a known magnet or with a U, 83 quadrupole couplings lay typically 10% from the measured ones, but small ones can be far off, and in four salts with nearly degenerate d orbitals Fe's Mössbauer splittings were mostly 1.6 to 3 times too large."}, "notes": ["The gradients are for atoms at rest. Vzz is the tensor's principal value of largest size. A coupling is the size of eQVzz/h, for the isotope's tabulated quadrupole moment Q (Stone, IAEA, INDC(NDS)-0833, 2021).", "The gradients are those of the magnetic state, whose order, uneven filling of the orbitals or slight distortion can give a site a gradient or an asymmetry that the structure's symmetry forbids. Where it makes a site's atoms differ, the largest is given. An NQR line leaves out the hyperfine field of that order, which would split it.", "The remaining notes are on the crystal's structure and ground state.", "In our tests on five chlorides and bromides, the gap in r²SCAN with a U was up to 1.5 eV too narrow.", "r²SCAN+U+rVV10 can choose the wrong magnetic order, or give one to a crystal that really has none."], "caution": "The crystal's structure or ground state is in some doubt; see the notes after the results.", "values": {"sites": {"Ag": {"Vzz_1e21_V_per_m2": 7.35, "asymmetry": 0.0}, "Mn": {"Vzz_1e21_V_per_m2": 0.087, "asymmetry": 0.0, "isotope": "55Mn", "quadrupole_coupling_size_MHz": 0.693, "highest_NQR_line_MHz": 0.208}, "Cl": {"Vzz_1e21_V_per_m2": 17.1, "asymmetry": 0.4, "Vzz_axis": "towards a neighbouring Mn", "isotope": "35Cl", "quadrupole_coupling_size_MHz": 33.9, "highest_NQR_line_MHz": 17.4}}}, "structure": {"cell": {"a": 6.421, "c": 16.416}, "sites": [["Ag", "6c", 0, 0, 0.2375], ["Mn", "3a", 0, 0, 0], ["Cl", "18f", 0.0506, 0.315, 0.0809]], "relaxed_in": "r²SCAN+U+rVV10 (U = 1.7 eV on Mn)", "starting_structure": "a guess, made by putting other elements into another crystal's structure, and relaxing or resizing it with learned potentials"}, "ground_state": {"method": "r²SCAN+U+rVV10", "program": "dft", "energy_above_hull_meV_per_atom": 47, "magnetic_order": "ferromagnetic"}, "notes_on_the_results": {"notes": ["By Löwdin's projections, Cl's p orbital along the axis of Vzz holds 1.63 electrons, and the two across it 1.91 each on average. These counts move charge from anions to cations, so they compare only between sites with like neighbours, and to about 0.03 electron. In our tests such counts followed large changes of a gradient, but not always those of about 10%.", "The remaining notes are on the crystal's structure and ground state.", "The crystal's relaxation moved far from the starting structure.", "The electrons with a U may settle in several states, and this is the lowest that a search found in this cell."]}, "run_times": {"this_property": ["r²SCAN+U+rVV10 single point with electric field gradients (9 atoms, 256 k-points, spin-polarised): 19 s on 16 vCPUs (AMD EPYC).", "r²SCAN+U+rVV10 single point (9 atoms, 256 k-points, spin-polarised): 18 s on 16 vCPUs (AMD EPYC).", "Together these used 9.9 vCPU-minutes."]}}